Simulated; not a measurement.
{"formula": "Zr3Mn2Fe", "space_group": "P4/mmm", "property": "magnetic ground state among collinear orders", "method": {"name": "r²SCAN", "program": "dft", "known_error": "On metals of V to Ni other than oxides and halides in our tests, it told rightly whether a magnet has a net moment or is an antiferromagnet in 82 of 96, made strong magnets' net moments 14% too large on average, and gave moments to 13 of 22 that have no magnetic order. Its competing phases and elements may have used any of our builds. Put on one zero, their energies agreed within 0.13 meV per atom in nine of ten, but about one magnetic run in fifty ended in another state."}, "notes": ["The moments are spins alone, and a site's is that within a sphere whose radius is about 0.4 of its atom's shortest bond.", "A label such as Zr1 counts that element's sites, in the structure's order.", "Moments that are too large can reverse the polarisation's sign, as they do in iron.", "r²SCAN puts the magnetic metals Cr, Fe and Co too low in energy beside many of their compounds, so one that has been made can seem unstable, most of all where that element is among its competing phases.", "In our tests r²SCAN made most magnetic metals' net moments too large, a few by over half. A weak moment can be several times too large, and even a large one may not be real.", "r²SCAN's large moments on Mn made several metals' volumes over 5% too large in our tests."], "caution": "Some of these results are doubtful; see the notes after them.", "values": {"magnetic_order": "ferrimagnetic", "kind_of_order_is_decided_in_this_method": true, "net_moment_μB_per_formula_unit": 6.04, "magnetisation_T": 0.65, "site_moments_μB": {"Zr1": -0.62, "Zr2": -0.55, "Mn": 3.64, "Fe": 1.8}, "spin_polarisation_at_fermi_level_percent": -29, "list_of_orders": [{"order": "parallel spins on Mn and Fe with Zr1 and Zr2 opposed", "energy_meV_per_magnetic_atom": 0}, {"order": "spins opposed in none of the Mn–Mn pairs at 3.23 Å, none of the Fe–Mn pairs at 3.39 Å and all of the Mn–Mn pairs at 3.69 Å", "energy_meV_per_magnetic_atom": 17.6}, {"order": "Fe opposed to Mn (spins opposed in none of the Mn–Mn pairs at 3.23 Å, all of the Fe–Mn pairs at 3.39 Å and none of the Mn–Mn pairs at 3.69 Å)", "energy_meV_per_magnetic_atom": 19.9}, {"order": "spins opposed in all of the Mn–Mn pairs at 3.23 Å, none of the Fe–Mn pairs at 3.39 Å and none of the Mn–Mn pairs at 3.69 Å", "energy_meV_per_magnetic_atom": 220}]}, "structure": {"cell": {"a": 3.233, "c": 10.427}, "sites": [["Zr", "1a", 0, 0, 0], ["Zr", "2g", 0, 0, 0.3494], ["Mn", "2h", 0.5, 0.5, 0.1759], ["Fe", "1d", 0.5, 0.5, 0.5]], "relaxed_in": "r²SCAN", "starting_structure": "a guess, made by putting other elements into a known structure and scaling its cell"}, "ground_state": {"method": "r²SCAN", "program": "dft", "energy_above_hull_meV_per_atom": 119}, "notes_on_the_results": {"notes": ["By their coarse meshes of k-points, the list's energies can be several meV off.", "The polarisation is averaged over about 0.1 eV, and is negative since it favours the minority spin.", "This is the lowest state found from 25 collinear starts. The list's distances and energies, per Mn or Fe atom, are from rougher runs with fewer k-points, on the structure relaxed from parallel spins. With the two compared states relaxed and with the full k-points, the best other state whose large spins aren't parallel lies 14.5 meV per Mn or Fe atom higher. The list leaves out further states, from +31 up."]}}